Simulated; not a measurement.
{"formula": "ScTiNi2Sn2", "space_group": "R3m", "property": "plasma frequency and Fermi velocity", "method": {"name": "r²SCAN", "program": "The DFT code and BoltzTraP2 26.3.1", "known_error": "In our tests on 28 metals, its plasma frequencies missed the measured ones by 13% in the median and were mostly too high, most of all in the magnets Fe and FeSn, at 1.7 and 2.6 times the measured."}, "notes": ["BoltzTraP2 interpolated the bands from 213 irreducible k-points. The sums over the Fermi surface are at 300 K, without spin–orbit coupling. The plasma frequency is Drude's, unscreened. All electrons are taken to have one mean free path λ, which isn't calculated. Correlations that make electrons heavier are left out."], "structure": {"cell": {"a": 4.242, "c": 20.988}, "sites": [["Sc", "3a", 0, 0, 0], ["Ti", "3a", 0, 0, 0.4977], ["Ni", "3a", 0, 0, 0.1266], ["Ni", "3a", 0, 0, 0.6196], ["Sn", "3a", 0, 0, 0.2464], ["Sn", "3a", 0, 0, 0.7512]], "relaxed_in": "r²SCAN", "starting_structure": "a calculated one from the Materials Project"}, "values": {"plasma_frequency_eV": 2.6, "rms_fermi_velocity_1e5_m_per_s": 2.95, "resistivity_times_mean_free_path_1e-16_ohm_m2": 22.6, "lowest_plasma_frequency_eV": 2.15, "highest_plasma_frequency_eV": 2.79, "resistivity_times_mean_free_path_along_best_axis_1e-16_ohm_m2": 19.3, "resistivity_times_mean_free_path_along_worst_axis_1e-16_ohm_m2": 34.4}, "ground_state": {"method": "r²SCAN", "program": "dft", "energy_above_hull_meV_per_atom": 6, "magnetic_order": "none"}, "notes_on_the_results": {"notes": ["The plasma frequency is 2.79 eV in the ab plane and 2.15 along c, with a root mean square of 2.60. On their own k-mesh, these sums have 0.54 states per eV and atom at the Fermi level.", "The resistivity times λ is 19.3 × 10⁻¹⁶ Ω m² in the ab plane and 34.4 along c, with a harmonic mean of 22.6."]}, "run_times": {"this_property": ["r²SCAN single point with band energies, 2 runs (6 atoms, 500 k-points): 20 s (bands at 98 k-points) and 24 s (bands at 213 k-points) on 4 vCPUs (AMD EPYC).", "r²SCAN single point with band energies (6 atoms, 500 k-points, bands at 320 k-points): 14 s on 16 vCPUs (AMD EPYC).", "BoltzTraP2, band interpolation and Boltzmann transport, 2 runs (6 atoms, 5 bands): 4 s (98 irreducible k-points) and 4 s (213 irreducible k-points) on 4 vCPUs (AMD EPYC).", "Together these used 7.2 vCPU-minutes."]}}